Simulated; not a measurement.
{"formula": "La3Te4", "space_group": "I-43d", "property": "core-level shift in X-ray photoemission", "of": {"line": "La 3d", "reference": "fcc lanthanum, in space group 225"}, "method": {"name": "r²SCAN without spin–orbit coupling, with a core electron lifted to the Fermi level on one atom in a supercell of 56 atoms, and the valence electrons relaxed (ΔSCF). Our own script subtracts the reference crystal's result", "program": "VASP 6.6.1", "known_error": "We have set no line of La against a measurement, and it may miss by more than other elements' did. In our tests on 43 lines of metals it missed the measured shifts by 0.3 eV on average, and Pd's and Pt's in intermetallics were about 0.6 too high."}, "notes": ["A real line of La is often split, since a hole can change the filling of the f shell or couple to it, and this gives only one energy for it. The shell needn't screen the hole here as it does in the reference, which can itself shift the line by 1 eV or more. In our tests, a second code's shift was 0.7 eV lower than VASP's for La in LaN, and 1.2 for Ce in CeO₂.", "A positive shift is a higher binding energy than the reference's. The initial-state part is from the level's depth in the ground state, and the screening part is positive where the hole is screened less well than in the reference. Satellites, vibrations and surfaces are left out.", "The level's depth is from the crystal's own cell, and the screening part from two runs of the supercell with the same settings, with the hole and without. There the hole's atom is a species of its own, and the others may have softer PAW files.", "The reference was calculated at its structure as relaxed in r²SCAN."], "values": {"binding_energy_shift_eV": -0.29, "initial_state_part_eV": 1.03, "screening_part_eV": -1.32, "counted_from": "the Fermi level", "reference_counted_from": "the Fermi level"}, "structure": {"cell": {"a": 9.657}, "sites": [["La", "12a", 0.375, 0, 0.25], ["Te", "16c", 0.0755, 0.0755, 0.0755]], "relaxed_in": "r²SCAN+rVV10", "starting_structure": "a measured one from the Crystallography Open Database"}, "ground_state": {"method": "r²SCAN+rVV10", "program": "our DFT code", "energy_above_hull_meV_per_atom": 1, "magnetic_order": "none"}, "notes_on_the_results": {"notes": ["Only the shift is given, since we have no measured line of the reference to set a scale."]}, "run_times": {"this_property": ["VASP, r²SCAN ground state with its core levels, 2 runs: 25 s (1 atom, 18×18×18 k-mesh) and 2.6 min (14 atoms, 6×6×6 k-mesh) on 16 vCPUs.", "VASP, r²SCAN ΔSCF core-level binding energy from a ground state and a core-hole run, 2 runs: 32 min (27 atoms, 3×3×3 k-mesh) and 5.8 h (56 atoms, 16 k-points) on 16 vCPUs.", "Together these used 102 vCPU-hours.", "Its runs, timed or not, include those on its reference."]}}